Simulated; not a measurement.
{"formula": "Na2Ta4O11", "space_group": "R-3c", "property": "point defect", "of": {"defect": "O vacancy", "site": ["O", "36f", 0.0319, 0.2775, 0.5307]}, "method": {"name": "r²SCAN supercell at one k-point, searched from several starting structures in PBEsol, corrected for its size, and set against HSE06's band edges", "program": "VASP 6.6.1, with our DFT code for the band edges and the permittivity, and pydefect 0.10.1 for the correction", "known_error": "Seven anion vacancies' levels were 0.6 eV from measured ones on average; formation energies were 0.5 eV off for Schottky and Frenkel pairs, nearly all in halides, and a like calculation of neutral oxygen vacancies was 0.8 eV off."}, "notes": ["In such a compound of Ta, HSE06's gap may be too wide as well as too narrow, and the levels' depths err with it. The edges' error also passes into the formation energies of charged states, and of those with a shallow or localised carrier.", "The remaining notes are on the crystal's structure and ground state.", "In a wide-gap oxide of Ti, V, Nb, Ta, Mo or W, the gap in r²SCAN is typically 0 to 15% below the measured edge of absorption, by our tests.", "With spin–orbit coupling a gap in r²SCAN is usually too narrow, so it needn't be nearer the real one than the gap without."], "caution": "Some of these results are doubtful; see the notes after them.", "structure": {"cell": {"a": 6.212, "c": 36.685}, "sites": [["Na", "12c", 0, 0, 0.1655], ["Ta", "6b", 0, 0, 0], ["Ta", "18e", 0.3633, 0, 0.25], ["O", "12c", 0, 0, 0.0939], ["O", "18e", 0.752, 0, 0.25], ["O", "36f", 0.0319, 0.2775, 0.5307]], "relaxed_in": "r²SCAN", "starting_structure": "a measured one from the Crystallography Open Database"}, "values": {"host_band_gap_eV": 5.01, "stable_charges": [2, 1, 0], "further_charges_may_be_stable": true, "transition_levels": [{"charges": "+2/+1", "above_valence_band_eV": 4.12, "below_conduction_band_eV": 0.89}, {"charges": "+1/0", "above_valence_band_eV": 4.38, "below_conduction_band_eV": 0.64}], "formation_energy_with_fermi_level_at_valence_band_top_eV": {"+2": -5.92, "+1": -1.8, "0": 2.57}, "formation_energy_with_fermi_level_in_mid_gap_eV": -0.91, "growth_for_these_energies": {"favours_the_defect": "most", "chemical_potentials_from_elements_at_0_K_eV": {"O": -4.14}, "in_equilibrium_with": ["solid NaTaO₃ from the Materials Project", "solid NaTa₃O₆ from our own calculations"]}, "opposite_growth": {"chemical_potentials_from_elements_at_0_K_eV": {"O": -1.1}, "in_equilibrium_with": ["O₂ gas at 1000 K and 1 bar"], "adds_to_formation_energy_eV": 3.04}, "unpaired_electrons": {"+2": 0, "+1": 1, "0": 0}, "capture_of_a_carrier": {"charge_before": 1, "captures": "hole", "zero_phonon_line_eV": 4.12, "relaxation_energy_eV": 1.13, "mean_phonon_energy_meV": 56, "huang_rhys_factor": 20.0, "classical_barrier_to_nonradiative_capture_eV": 1.99, "emission_peak_if_radiative_eV": 2.99, "emission_width_at_300_K_eV": 0.66}}, "ground_state": {"method": "r²SCAN", "program": "our DFT code", "energy_above_hull_meV_per_atom": 0, "magnetic_order": "none"}, "notes_on_the_results": {"notes": ["Charges from +2 to 0 were calculated, in a supercell of 102 atoms whose images lie 10.8 Å apart. There, at one mean-value k-point, away from Γ, VASP relaxed eight defect structures with PBEsol, and then, with r²SCAN, the best at each charge that the defect held. A relaxation stops, often at its first step in the second functional, once it is predicted to gain under 4 meV more in the first or 8 meV in the second, and that gain is counted. One that runs out of steps may have up to 50 meV left. The size correction (after Kumagai and Oba) uses a static permittivity of 43 to 75 by axis. Of three sites it is on the one that is lowest at a charge of +2, by 0.01 and 0.04 eV in PBEsol. Its other charges were started only there, and on another site its levels may differ.", "Aligned by the mean electrostatic potential, HSE06's valence-band top lies 0.71 eV below r²SCAN's, and its conduction-band bottom 0.31 eV above r²SCAN's, whose gap is 3.99 eV with the supercell's settings. These values leave out spin–orbit coupling, which narrows the ground state's gap by 0.13 eV. Unless it is said below, a deep level stays put while those edges move, so its depth changes by that edge's shift.", "At a charge of +2, its 2 nearest Ta (at first 1.97 Å away) move about 0.35 Å outwards. At a charge of +1, with one unpaired electron and 57% of the atoms' spin on two Ta, its 2 nearest Ta (at first 1.97 Å away) move about 0.15 Å outwards. At a charge of 0, its 2 nearest Ta (at first 1.97 Å away) move by under 0.05 Å on average.", "At a charge of +1 the defect can capture a hole from the valence-band top, which frees 4.12 eV. The atoms then move, by 4.5 amu^½ Å in mass-weighted distance, and give 1.13 eV to phonons, so the emission peaks at 2.99 eV. Of that relaxation, 0.33 eV is the correction for the cell's size, mostly for the ions' polarisation beyond it. The motion and its forces are only those within the cell. By the forces that set off that motion, the phonons' mean energy is 56 meV, and so the Huang–Rhys factor is 20. That makes the band 0.59 eV wide at half its height in the cold, and 0.66 eV at 300 K. The two states' parabolas cross 2.0 eV up, which is the classical barrier to capture without light. Any error in HSE06's gap passes into these energies. Stiff modes rule the phonons' mean energy, so the Huang–Rhys factor is a lower bound. The hole is taken from its band's edge, though by this method it first traps itself in this crystal, by 0.77 eV, which would lower the zero-phonon line by as much. In our tests in GaN, this method's emission peaks were 0.15 to 0.9 eV too low.", "No run was made at a negative charge, since the search stops where PBEsol shows no level of the defect's own for more electrons, so such a state isn't ruled out.", "O₂ is taken as no richer than at 1000 K and 1 bar, and all else is at 0 K. With the Fermi level less than 2.96 eV above the valence-band top its energy is below zero, so it would form until it had pushed the Fermi level back.", "The remaining notes are on the crystal's structure and ground state.", "The ground state's band edges weren't searched for again with spin–orbit coupling, so its gap with that may be too wide."]}, "run_times": {"this_property": ["Our DFT code, r²SCAN single point (34 atoms, 32 k-points): 26 s on 4 vCPUs (Intel Xeon).", "Our DFT code, HSE06 single point (34 atoms, 16 k-points): 34 s on 16 vCPUs (AMD EPYC).", "Our DFT code, r²SCAN single point with band energies (34 atoms, 50 k-points, bands at 4 k-points): 13 s on 4 vCPUs (AMD EPYC).", "Our DFT code, r²SCAN DFPT Γ-point phonons, permittivity and Born charges with their ground state (34 atoms, 32 k-points, further k-points of its own for the field's response): 93 s on 16 vCPUs (AMD EPYC).", "pydefect, finite-size charge corrections, 10 runs: 2 to 4 s each on 4 vCPUs, summing to 28 s.", "Its runs, timed or not, include those on the perfect crystal, and any on an element, but not those behind its hull of competing phases."]}}